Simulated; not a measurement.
{"formula": "MgPtTeO6", "space_group": "P-31c", "property": "spin–orbit splittings at the band edges", "method": {"name": "r²SCAN with spin–orbit coupling", "program": "dft", "known_error": "In our tests on 11 semiconductors with no atom heavier than tellurium, r²SCAN's split-off energies were typically 5% under the measured ones (in Carrier and Wei, arXiv:cond-mat/0403409), while its gaps are usually too narrow, and its spin splittings have had only one test against measurement (Sakano et al., arXiv:1205.3005)."}, "notes": ["The bands, and so the gap, were made self-consistent with spin–orbit coupling, with no atom moved.", "The crystal has an inversion, which with time reversal keeps every level twofold, so no band's spins are split.", "Coordinates of k are in the reciprocal axes of the conventional cell.", "The remaining notes are on the crystal's structure and ground state.", "In our tests on compounds of Rh, Ir, Pd, Pt or Au with oxygen or a halogen, the gap in r²SCAN was typically 30 to 50% narrower than HSE06's, which may itself be too wide."], "structure": {"cell": {"a": 5.127, "c": 8.96}, "sites": [["Mg", "2b", 0, 0, 0], ["Pt", "2c", "1/3", "2/3", 0.25], ["Te", "2d", "2/3", "1/3", 0.25], ["O", "12i", 0.0099, 0.354, 0.6326]], "relaxed_in": "r²SCAN", "starting_structure": "a calculated one from the Alexandria database"}, "values": {"r²SCAN_gap_without_the_coupling_eV": 2.65, "r²SCAN_gap_with_the_coupling_eV": 2.66, "valence_top_at": "near k = (0.52, −0.04, 0.35)", "conduction_bottom_at": "near k = (0.22, 0.22, 0.34)", "valence_spin_splitting_meV": 0, "valence_spin_splitting_coefficient_α_eV_Å": 0, "conduction_spin_splitting_meV": 0, "conduction_spin_splitting_coefficient_α_eV_Å": 0}, "ground_state": {"method": "r²SCAN", "program": "dft", "energy_above_hull_meV_per_atom": 0, "magnetic_order": "none"}, "notes_on_the_results": {"notes": ["Without the coupling, neither edge is a threefold level that lies clear of the other bands, so no split-off energy is given."]}, "run_times": {"this_property": ["r²SCAN+SOC single point with band energies (18 atoms, 48 k-points, with a search for the band edges over many further k-points): 14 s on 16 vCPUs (AMD EPYC)."]}}